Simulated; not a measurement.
{"formula": "C7H7BO3", "space_group": "Cc", "property": "spin–orbit splittings at the band edges", "method": {"name": "r²SCAN with spin–orbit coupling", "program": "dft", "known_error": "In our tests on 11 semiconductors with no atom heavier than tellurium, r²SCAN's split-off energies were typically 5% under the measured ones (in Carrier and Wei, arXiv:cond-mat/0403409), while its gaps are usually too narrow, and its spin splittings have had only one test against measurement (Sakano et al., arXiv:1205.3005)."}, "notes": ["The bands, and so the gap, were made self-consistent with spin–orbit coupling, with no atom moved.", "Coordinates of k are in the reciprocal axes of the conventional cell.", "The remaining notes are on the crystal's structure and ground state.", "In a crystal of molecules, the gap in r²SCAN+rVV10 was typically 35 to 45% narrower than by G₀W₀ in our tests."], "structure": {"cell": {"a": 10.953, "b": 9.786, "c": 6.915, "beta": 118.67}, "sites": [["C", "4a", 0, 0.0034, 0], ["C", "4a", 0.0011, 0.1444, 0.9979], ["C", "4a", 0.2614, 0.3542, 0.4247], ["C", "4a", 0.2611, 0.4958, 0.4244], ["C", "4a", 0.3802, 0.1343, 0.4597], ["C", "4a", 0.3798, 0.4305, 0.9614], ["C", "4a", 0.3812, 0.2832, 0.4602], ["H", "4a", 0.0932, 0.0521, 0.5302], ["H", "4a", 0.0929, 0.2005, 0.0232], ["H", "4a", 0.1679, 0.4508, 0.8995], ["H", "4a", 0.1695, 0.2979, 0.3992], ["H", "4a", 0.1744, 0.2405, 0.7689], ["H", "4a", 0.2835, 0.0842, 0.4359], ["H", "4a", 0.4923, 0.1032, 0.0327], ["B", "4a", 0.3795, 0.2701, 0.9585], ["O", "4a", 0.0046, 0.2968, 0.5571], ["O", "4a", 0.2617, 0.1927, 0.8618], ["O", "4a", 0.4799, 0.0649, 0.4847]], "relaxed_in": "r²SCAN+rVV10", "starting_structure": "a measured one from the Crystallography Open Database"}, "values": {"r²SCAN_gap_without_the_coupling_eV": 2.94, "r²SCAN_gap_with_the_coupling_eV": 2.94, "valence_top_at": "near k = (0.79, 0.01, 0.23)", "conduction_bottom_at": "zone-boundary point k = (0, 1, 0)", "valence_spin_splitting_meV": 1, "conduction_spin_splitting_meV": 0, "conduction_spin_splitting_coefficient_α_eV_Å": "under 0.05"}, "ground_state": {"method": "r²SCAN+rVV10", "program": "dft", "energy_above_hull_meV_per_atom": 208, "magnetic_order": "none"}, "notes_on_the_results": {"notes": ["Without the coupling, neither edge is a threefold level that lies clear of the other bands, so no split-off energy is given.", "Spins at the valence edge: the band's two branches lie within 1 meV of each other. The edge is a valley away from the k-points at which time reversal makes them meet, so it has no linear coefficient.", "Spins at the conduction edge: the band's two branches lie within 1 meV of each other. Near the zone-boundary point k = (0, 1, 0) they have no splitting that is linear in k, or one with a coefficient under 0.05 eV Å.", "The remaining notes are on the crystal's structure and ground state.", "Its volume ends 6% smaller than in the measured structure from which it began. The calculation leaves out thermal and zero-point expansion."]}, "run_times": {"this_property": ["r²SCAN single point (36 atoms, 36 k-points): 12 s on 4 vCPUs (AMD EPYC).", "r²SCAN single point (36 atoms, 120 k-points): 16 s on 16 vCPUs (AMD EPYC).", "r²SCAN single point with band energies, 3 runs (36 atoms, 36 k-points): from 10 s (bands at 27 k-points) to 12 s (bands at 45 k-points) on 16 vCPUs (AMD EPYC), summing to 34 s.", "r²SCAN+SOC single point with band energies (36 atoms, 36 k-points, with a search for the band edges over many further k-points): 42 s on 16 vCPUs (AMD EPYC).", "Together these used 25 vCPU-minutes."]}}